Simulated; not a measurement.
{"molecule": "Si(SiCl3)", "what": "The cross section and rate for the ionisation of (trichlorosilyl)silicon by electrons, with its polarisability, in the gas", "formula": "Cl3Si2", "ligands": {"SiCl3": "trichlorosilyl"}, "about": "Each species is calculated as one molecule in vacuum, in its lowest form found. Molecules are chosen to fill series, and some have never been made.", "series": ["The ions of SiX, in the gas", "The ions of Si(SiCl3)Clₙ, in the gas"], "method": {"structure": "The lowest form found of the neutral, a doublet, from starts that the learned potential OrbMol-v2 proposed. It was relaxed in ωB97X-D3(BJ), in PySCF.", "cross_section": "The binary-encounter-Bethe (BEB) model of Kim and Rudd (Phys. Rev. A 50, 3954), a formula with no fitted constant, on the binding and kinetic energies of Hartree–Fock orbitals from PySCF 2.15.1. Those are in def2-TZVP. The level with the largest share (96%) of the orbital that ωB97X-D3(BJ)'s ion lacks is moved to ωB97M-V's vertical ionisation energy, as is any that lies above that, and the others keep Hartree–Fock's energies, which are often too deep. The rates depend strongly on those levels, so they're rougher than the peak. It's the total over all the ions that a collision gives, but leaves out excitation followed by autoionisation. Orbitals of like energies are listed together. Atoms beyond Ne have that basis uncontracted, and SBKJC core potentials, after Huo and Kim (Chem. Phys. Lett. 319, 576). Ionisation from those cores is left out.", "on_G₀W₀'s_levels": "The same sum, on ωB97X-D3(BJ)'s orbitals in that basis, with their binding energies from PySCF's G₀W₀ (density-fitted, by analytic continuation), and with no level moved. Each estimates a band of the photoelectron spectrum, without spin–orbit coupling, though beyond about 20 eV a real band often breaks up into satellites. Levels that DFT puts deeper than 40 eV only keep DFT's energies, and are marked so. A level's make-up is Löwdin's, in the free atoms' orbitals. Each spin has levels of its own, which only roughly stand for the ion's multiplets.", "dipole_and_polarisability": "ωB97M-V without its VV10 term, in PySCF, with all electrons in x2c-TZVPPall and diffuse functions. The polarisability is the electronic part alone, from the dipole in small static fields."}, "checks_against_measurements": ["On 13 measured peak cross sections of main-group molecules (etchants, CO2 and halides of Si, Ga, Ge and Sn), BEB on Hartree–Fock's levels is off by a mean of 1.54 Å² (20.6%), and it misses the limits that were set beforehand (20% in values, 50% in their differences, and 85% of those with the right sign). Its mean signed error is -9.8%, and its largest is 3.71 Å². Its differences between related molecules are 38% off, and 10 of the 11 that are clearly not zero have the right sign. On those 13, BEB on G₀W₀'s levels is off by 22.7%, and misses the limits too. On 7 more (alcohols, oxides of nitrogen and C2H2), which are too few to judge, the two are off by 12.5% and 20.6%, or 16.1% and 19.5% with a rough value for SiMe4.", "The rates, and the cross sections away from the peak, aren't checked.", "On 240 measured photoelectron bands up to 20 eV, of 50 small closed-shell molecules with no metal (matched in order), G₀W₀ is off by a mean of 0.24 eV (1.6%) and at most 1.0 eV, which passes the limit of 3% that was set beforehand. On 58 measured first bands of closed shells, many with heavy atoms, G₀W₀ is off by a mean of 0.15 eV (1.3%) and at most 0.5 eV, which passes the limit of 3% that was set beforehand. Radicals' aren't checked.", "On 16 measured polarisabilities (of hydrides, halides, three metallocenes and OsO4), ωB97M-V is off by a mean of 0.31 Å³ (3.6%), which passes the limit of 6% that was set beforehand, as do its trends. It had no case like this one, so this counts as unchecked."], "vertical_ionisation_energy_eV": {"ωB97M-V": 7.63, "PBE0-D3(BJ)": 7.88, "r²SCAN-D4": 7.93, "B2GP-PLYP-D3(BJ)": 7.73, "CCSD(T)": 7.78}, "Hartree–Fock_orbitals_[binding_eV,kinetic_eV,electrons]": [[8.5, 12.9, 1, "moved to the ionisation energy"], [9.5, 14.9, 1], [9.8, 15.9, 1], [12.6, 19.0, 1], [12.7, 24.9, 2], [13.1, 21.5, 1], [13.1, 24.0, 2], [13.5, 22.6, 2], [13.9, 22.7, 2], [14.1, 21.1, 2], [15.6, 20.8, 4], [16.9, 16.5, 1], [17.6, 15.8, 1], [19.7, 14.6, 1], [20.3, 12.7, 1], [30.3, 14.7, 4], [31.4, 12.3, 2]], "BEB_cross_section_Å²": {"8 eV": 0.0768, "10 eV": 0.564, "12 eV": 1.34, "15 eV": 3.08, "20 eV": 6.86, "30 eV": 11.7, "50 eV": 15.1, "70 eV": 15.4, "100 eV": 14.5, "200 eV": 10.9, "500 eV": 6.15, "1000 eV": 3.66}, "its_peak": {"eV": 64, "Å²": 15.5}, "BEB_rate_coefficient_for_Maxwellian_electrons_m³_per_s": {"kT = 2 eV": {"value": 7.7e-16, "with_the_methods'_highest_and_lowest_ionisation_energies": [6.8e-16, 7.7e-16]}, "kT = 3 eV": {"value": 4.8e-15, "with_the_methods'_highest_and_lowest_ionisation_energies": [4.5e-15, 4.8e-15]}, "kT = 5 eV": {"value": 2.6e-14, "with_the_methods'_highest_and_lowest_ionisation_energies": [2.5e-14, 2.6e-14]}, "kT = 10 eV": {"value": 1.2e-13, "with_the_methods'_highest_and_lowest_ionisation_energies": [1.2e-13, 1.2e-13]}}, "on_G₀W₀'s_levels": {"G₀W₀_levels_[binding_eV,kinetic_eV,electrons,make-up]": [[7.9, 13.3, 1, "87% Si 3p"], [9.4, 16.1, 1, "52% Si 3p, 22% Cl 3p"], [9.7, 16.7, 1, "52% Si 3p, 25% Cl 3p"], [11.9, 25.2, 2, "100% Cl 3p"], [12.1, 20.2, 1, "67% Cl 3p, 22% Si 3s"], [12.3, 23.6, 3, "93% Cl 3p"], [12.7, 21.7, 2, "84% Cl 3p"], [13.0, 22.9, 2, "98% Cl 3p"], [13.2, 20.8, 2, "88% Cl 3p"], [14.6, 20.8, 4, "77% Cl 3p"], [15.8, 15.6, 1, "49% Cl 3p, 26% Si 3s"], [16.1, 15.4, 1, "47% Cl 3p, 30% Si 3s"], [18.0, 14.2, 1, "38% Cl 3p, 37% Si 3s"], [18.1, 13.0, 1, "42% Si 3s, 31% Cl 3p"], [25.6, 14.9, 4, "85% Cl 3s"], [26.5, 12.2, 2, "74% Cl 3s"]], "BEB_cross_section_Å²": {"8 eV": 0.0094, "10 eV": 0.482, "12 eV": 1.25, "15 eV": 3.6, "20 eV": 7.94, "30 eV": 13.3, "50 eV": 16.9, "70 eV": 17.1, "100 eV": 16.0, "200 eV": 11.9, "500 eV": 6.66, "1000 eV": 3.95}, "its_peak": {"eV": 62, "Å²": 17.2}, "BEB_rate_coefficient_for_Maxwellian_electrons_m³_per_s": {"kT = 2 eV": 7.6e-16, "kT = 3 eV": 5.2e-15, "kT = 5 eV": 2.9e-14, "kT = 10 eV": 1.4e-13}, "agreement": "Its first level, at 7.95 eV, is 4% above ωB97M-V's vertical ionisation energy. Its peak is 11% above that on Hartree–Fock's levels, and its rate at kT = 3 eV is 7% above theirs."}, "in_ωB97M-V": {"dipole_moment_D": 1.03, "mean_polarisability_Å³": 15.5}, "atoms_in_ωB97X-D3(BJ)_Å": "Si 0.000 0.000 0.000; Cl -0.167 2.464 -2.950; Si -0.147 0.571 -2.202; Cl 0.190 -0.666 -3.784; Cl -2.110 0.148 -1.456", "run_times": ["ωB97X-D3(BJ) relaxations of a neutral species, with its vibrations, and its single points in four functionals and with spin–orbit coupling, and its ions at that structure, its Hartree–Fock orbitals and its dipole in small fields, in PySCF (5 atoms): 666 s on 4 vCPUs (AMD EPYC).", "ωB97X-D3(BJ) single points of a neutral and its cation, with the neutral's Hartree–Fock orbitals and G0W0 levels, in PySCF (5 atoms): 52 s on 4 vCPUs (AMD EPYC)."]}